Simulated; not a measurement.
{"film": "amorphous InGaZnO₄", "defect": "an oxygen vacancy", "method": "Plane-wave PAW DFT in VASP 6.6.1, with the potentials In_d, Ga_d_GW, Zn, O and H, at 450 eV, in a periodic amorphous cell of about 72 metal atoms, made self-consistent at the one k-point (¼, ¼, ¼). Each run begins with a rough one in PBEsol, which in a charged cell gives a BRMIX warning, as it starts from neutral atoms. Every run is a single point at a structure that r²SCAN relaxed in our DFT code, in a cell that a learned potential had quenched. A defect's structure is a minimum from a search about one site. It needn't be the lowest there, nor its charge the stable one. The cell has one defect for about 100 O, and a uniform background cancels any charge. Its O are matched to the perfect film's by the least movement, which also names any vacant site, and a distance from the defect is from the nearest of that site and its H. r²SCAN and LAK are meta-GGAs, and HSE06 is a screened hybrid. A shift is a core electron's binding energy, as XPS sees it, less its element's mean in the perfect cell. An initial-state shift has no hole, and is that of the depth of r²SCAN's 1s level, for the metals too. A shift with the hole comes from the cost in total energy of taking an electron from one atom's O 1s, In 3d, Ga 2p or Zn 2p shell and out of the cell, while the valence electrons relax, without spin, and the atoms and the other core electrons are held. That cost less the 1s level's depth is set against its mean over eight O, or two atoms of that metal, drawn at random from the perfect cell, and the difference is added to the initial-state shift. A defect's cell is aligned with the perfect one on the levels of the half of the atoms that lie furthest from the defect. The atoms described are any hydroxyl's O, the nearest metal to any H on metal and, where electrons are trapped, the nearby metal or pair of metals whose spheres gain most s electrons in r²SCAN. Beside an H, those must also match the metals that hold the electrons in our DFT code. If that leaves no O or no metal, the most changed one is added, which is that within 4 Å whose 1s level the defect moves most, up or down. In, Ga and Zn count as bonded to O within 2.65, 2.35 and 2.5 Å, and to H within 2.45, 2.2 and 2.25, and H to O within 1.3.", "film's_making": "The film is modelled by 8 cubic, periodic and stoichiometric cells of 168 atoms, with no surface and no hydrogen of their own. A learned potential cooled each from a melt, at 10 K/ps from 1,900 to 700 K, at no pressure. r²SCAN relaxed the cells to zero pressure, though a cube keeps a shear stress of about 1 GPa, and aged them: it put a vacancy (neutral, and +2) or a proton at each O, or a hydride beside each metal atom, relaxed, undid that and relaxed again, and kept any form that was over 0.04 eV lower with no O–O or metal–metal bond. A wider search can still find lower ones. A sputtered or ALD film isn't made so, and its structure may differ.", "known_errors": "An initial-state shift can have the wrong sign beside a defect: in our first 450 or so defects, r²SCAN's hole added 0.4 to 1.0 eV at a hydroxyl, and took 0.3 to 1.0 eV from a metal with trapped electrons, 0.2 ± 0.1 from a hydride's metal and 0.1 ± 0.2 from an O beside a vacancy. Beside a charged defect that was alone, with no free carriers, the shifts would be roughly 0.2 eV higher for each positive charge and lower for each negative one, which can be 100% of them, and that isn't added. The few drawn atoms leave the zero of the shifts with a hole unsure by about 0.04 eV, or 8% of a shift of 0.5 eV. In five defects' cells, a cutoff of 600 eV or four k-points moved r²SCAN's shifts by at most 0.01 eV, or 2% of their mean size. Between gases, such shifts were within about 5% of those of PySCF with all electrons, though each metal had only two or three gases. No larger cell was tried, and no second code has repeated a film.", "lab_check": "Against hydroxyls' measured O 1s shifts in eight crystalline hydroxides and oxyhydroxides, r²SCAN's were 14% (0.16 eV) off on average, mostly too small, which passes our bar of 25%. LAK's and HSE06's were 12% off. In amorphous InGaZnO₄, ZnGa₂O₄ and ZnAl₂O₄, seven separations of O 1s from a metal's line, less the same in that metal's own oxide, were 92% (0.23 eV) off in r²SCAN, which misses that bar, though the sources themselves scatter by 0.1 to 0.3 eV. The shifts of metal–metal bonds in GaSe and InSe had the right sign and were 33% too small, but are too few for a test. No shift at a vacancy or a hydride was checked.", "series": "XPS shifts: oxygen vacancies in amorphous InGaZnO₄", "cell": {"name": "cell 6, site 149", "atoms_with_no_defect": "In24 Ga24 Zn24 O96", "side_Å": 12.75, "film's_density_g/cm³": 5.84}, "charge": "+2", "metals_about_the_vacant_site_in_the_perfect_film": "In3Ga", "atoms_within_4_Å_of_the_defect_or_described_below,_by_their_numbers_in_this_cell,_xyz_in_Å": "the vacant site: 0.00 0.00 0.00; Ga 27: 1.21 1.71 -0.06; In 18: -2.09 0.47 -0.69; O 152: 0.52 1.41 1.71; O 99: -0.76 2.15 -0.49; In 4: -0.35 -0.46 2.35; O 112: 1.44 0.92 -1.73; In 19: 1.36 -1.21 -1.75; O 145: -2.12 0.50 1.54; O 141: -2.04 -1.55 -0.81; O 144: 1.02 -2.57 -0.24; Zn 50: -0.90 -2.92 0.00; O 78: 1.76 -1.13 2.34; O 158: 3.09 0.71 0.60; O 97: -0.56 -2.51 1.95; In 9: -1.24 2.63 1.65; O 72: -0.19 -1.35 -3.09; Ga 33: 1.35 -2.71 1.60; O 80: -2.19 0.82 -2.80; Zn 51: -0.98 2.54 -2.70; O 114: 2.16 3.29 -0.04; Ga 26: 3.23 -0.05 2.31", "about_this_form": ["The film doesn't go back once this defect is undone, so its changes include a lasting rearrangement."], "atoms": [{"line": "O 1s of atom 144", "is": "the most changed O within 4 Å", "neighbours_(and_how_many_O_each_metal_has)": "Ga at 1.88 Å (4 O), Zn at 1.97 Å (4 O), In at 2.06 Å (4 O)", "from_the_defect_Å": 2.78, "in_the_perfect_film": "Ga at 1.82 Å (4 O), Zn at 1.98 Å (4 O), In at 2.10 Å (5 O)", "moved_from_there_Å": 0.41, "initial-state_shift_in_r²SCAN_eV": 0.46, "of_which_the_change_from_the_perfect_film_eV": 0.73, "shift_with_the_hole_eV": {"r²SCAN": 0.4, "LAK": 0.45, "HSE06": 0.42}}, {"line": "In 3d of atom 4", "is": "the most changed metal within 4 Å", "neighbours": "O at 2.02, 2.10, 2.16, 2.17 and 2.22 Å; nearest metal Ga at 2.92 Å", "from_the_defect_Å": 2.42, "in_the_perfect_film": "O at 2.07, 2.18, 2.18, 2.19, 2.19 and 2.22 Å; nearest metal Ga at 2.93 Å", "moved_from_there_Å": 0.4, "initial-state_shift_in_r²SCAN_eV": 0.35, "of_which_the_change_from_the_perfect_film_eV": 0.65, "shift_with_the_hole_eV": {"r²SCAN": 0.39, "LAK": 0.4, "HSE06": 0.42}}], "other_atoms_within_4_Å": {"columns": "the atom (and its neighbours), its distance from the defect in Å, its initial-state shift in r²SCAN, and the change in that from the perfect film, in eV", "rows": ["Ga 27 (5 O) 2.10 0.23 0.35", "In 18 (5 O, was 6 O) 2.25 0.10 0.15", "O 152 (In3Ga) 2.28 0.33 0.51", "O 99 (In2GaZn, was In3GaZn) 2.33 0.31 0.22", "O 112 (InGa2) 2.43 0.24 0.53", "In 19 (4 O, was 5 O) 2.52 0.46 0.60", "O 145 (In3Ga) 2.67 0.83 0.46", "O 141 (InGaZn, was InGaZn2) 2.68 -0.04 -0.27", "Zn 50 (4 O) 3.06 -0.12 -0.17", "O 78 (InGa2) 3.14 0.01 0.22", "O 158 (Ga2Zn2, was GaZn2) 3.22 -0.13 0.61", "O 97 (InGa2Zn) 3.23 0.47 -0.01", "In 9 (6 O) 3.35 0.31 0.28", "O 72 (In3Zn) 3.37 -0.02 -0.05", "Ga 33 (4 O) 3.43 0.12 0.33", "O 80 (In2GaZn) 3.65 -0.12 -0.19", "Zn 51 (5 O) 3.84 -0.55 -0.11", "O 114 (GaZn2) 3.93 -0.09 0.45", "Ga 26 (4 O) 3.97 -0.18 0.29"]}, "initial-state_shifts_in_r²SCAN_of_the_cell's_95_O": {"mean_change_from_the_perfect_film_of_the_12_within_4_Å_eV": 0.27, "greatest_eV": {"here": 0.88, "at_the_same_sites_in_the_perfect_film": 0.78}, "number_over_+0.8_eV": {"here": 2, "at_the_same_sites_in_the_perfect_film": 0}}, "rough_addition_to_the_shifts_beside_the_defect_if_it_were_alone,_with_no_background_or_free_carriers,_as_a_point_charge_in_the_film's_calculated_static_permittivity_eV": 0.4, "mean_seconds_for_one_hole_on_16_vCPUs,_with_the_last_two_starting_from_r²SCAN's_orbitals": {"the start in PBEsol": 222, "r²SCAN": 359, "LAK": 422, "HSE06": 2538}, "run_times": ["r²SCAN ground state, with core levels and field gradients, in VASP, 2 runs (167 to 168 atoms): 497 to 766 s each on 16 vCPUs (AMD EPYC, Intel Xeon).", "single points with a core hole in r²SCAN, then LAK, then HSE06, in VASP, 2 runs (167 atoms): 3,308 to 3,778 s each on 16 vCPUs (AMD EPYC, Intel Xeon).", "LAK ground state, with core levels and field gradients, in VASP (167 atoms): 797 s on 16 vCPUs (AMD EPYC).", "HSE06 ground state, with core levels and field gradients, in VASP (167 atoms): 2,897 s on 16 vCPUs (AMD EPYC)."]}